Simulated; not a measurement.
{"material": "amorphous Bi₆₅Ta₂₁Zr₁₄ oxide", "family": "optical oxide films and glasses", "design": {"base": "Bi", "second": "Ta", "second_percent": 21, "third": "Zr", "third_percent": 14, "fourth": null, "fourth_percent": 0}, "nominal_atomic_percent": {"Bi": 23.38, "O": 64.03, "Ta": 7.55, "Zr": 5.04}, "method": "One cell of this glass, which learned potentials quenched from the melt and DFT then relaxed. One cell's values scatter about the glass's. Springs kept the hot anions from pairing. So fast a quench leaves more disorder than a real glass has, and the composition may really crystallise or unmix. VASP then calculated the cells in r²SCAN+rVV10 at one k-point, without spin. A cell counts as relaxed if no force is over 0.15 eV/Å. A learned potential proposes how the ions follow a strain or a field, and directions in which it slides are pinned. That can leave one cell's modulus a fifth too high. The moduli are Voigt's averages, an upper bound. Neighbours are counted within 1.32 times the cation's usual distance to its three nearest anions, and their means are over the cations. The mean bond length averages each kind of bond's median. The formation energy is from the elements' crystals and molecules, whose runs had their own cutoff and k-meshes, with no correction. The electrons' responses are plain r²SCAN's. The spectrum is of independent electrons on a finer mesh, with the empty bands raised by HSE06's shift. Tauc's line is fitted where α is 30,000 to 200,000 per cm, and no gap is given where it ends well below the cells' lowest transitions. The index is at 633 nm, from ε∞ in a finite field, with that spectrum's dispersion.", "check_against_measurements": {"summary": "Against measurements on dense films and bulk glasses of oxides and oxynitrides, this method's mean error, and its root-mean-square error in a change, were: density 1% low and 5% (45 cases); Young's modulus 18% low and 21% (29 cases); index 1% high and 3% (34 cases); dielectric constant κ 3% low and 37% (76 cases); Tauc gap 13% low and 23% (31 cases, and 1 with no value). Over amorphous materials of all sorts, they were 1% high and 2% for 50 bond lengths, and 1% high and 13% for 53 coordination numbers. No formation energy or thermal conductivity was compared.", "properties": {"density": {"bar": "met", "least_change_taken_as_resolved": "12%"}, "Young's modulus": {"bar": "missed, with an error in a change of 21% (23% among films), against a bar of 11% and 64% for predicting no change", "least_change_taken_as_resolved": "26%"}, "refractive index": {"bar": "missed, with an error in a change of 4.1% among films, against a bar of 3.5% and 19% for predicting no change", "least_change_taken_as_resolved": "7%"}, "dielectric constant κ": {"bar": "missed, with an error in a change of 37% (45% among films), against a bar of 15% and 90% for predicting no change", "least_change_taken_as_resolved": "57%"}, "Tauc gap": {"bar": "missed, with an error in a change of 23%, against a bar of 9% and 39% for predicting no change", "least_change_taken_as_resolved": "26%"}, "mean bond length": {"bar": "missed, with an error in a change of 2.7% among films, against a bar of 2% and 22% for predicting no change", "least_change_taken_as_resolved": "4%"}, "mean coordination number": {"bar": "missed, with an error in a change of 13% (15% among films), against a bar of 10% and 69% for predicting no change", "least_change_taken_as_resolved": "17%"}}}, "atoms_in_the_cell": {"Bi": 24, "O": 66, "Ta": 8, "Zr": 5}, "density_g_per_cm3": 7.785, "youngs_modulus_gpa": 58.631, "mean_coordination": 5.514, "mean_bond_length_angstrom": 2.2, "formation_energy_ev_per_atom": -2.109, "bulk_modulus_gpa": 50.644, "shear_modulus_gpa": 22.429, "hse06_gap_between_levels_at_gamma_ev": 3.497, "failures": ["It gave no response to a field. Its Born charges missed their sum rule by over 0.1 e an atom, as a stalled run's can, and it is left out."], "structure_from_the_learned_potential": {"cubic_cell_side_angstrom": 12.054, "positions_angstrom": {"Bi": [[11.285, 1.009, 5.885], [5.801, 11.84, 9.212], [8.192, 11.375, 6.23], [8.444, 9.021, 2.91], [11.372, 9.267, 7.701], [10.225, 3.033, 1.288], [2.076, 0.356, 3.093], [1.118, 4.531, 11.882], [0.722, 0.973, 11.871], [3.964, 3.321, 1.723], [3.535, 2.557, 9.727], [4.363, 6.061, 7.799], [9.77, 6.353, 5.174], [5.552, 8.599, 0.804], [8.258, 3.346, 7.495], [0.679, 5.773, 7.766], [2.337, 9.962, 11.834], [0.739, 4.358, 3.96], [8.112, 7.277, 10.148], [4.253, 11.875, 5.814], [2.475, 8.669, 6.322], [9.622, 0.046, 9.369], [2.295, 2.57, 6.432], [7.373, 5.737, 1.562]], "O": [[6.737, 3.637, 5.324], [2.347, 11.785, 0.763], [9.688, 5.104, 0.326], [2.952, 10.987, 4.407], [0.296, 10.153, 11.681], [0.374, 11.106, 2.968], [10.414, 7.711, 12.026], [7.73, 0.043, 8.257], [2.584, 6.405, 6.804], [3.71, 1.02, 8.261], [6.407, 9.687, 9.548], [0.326, 10.865, 8.76], [11.174, 6.722, 6.671], [8.313, 11.608, 2.622], [8.556, 1.678, 6.166], [2.763, 5.321, 1.281], [1.694, 1.343, 9.838], [8.577, 4.164, 3.078], [10.495, 9.736, 2.272], [8.281, 9.41, 0.705], [8.601, 5.358, 9.55], [6.049, 10.793, 1.504], [9.365, 4.078, 5.794], [5.896, 2.14, 9.801], [10.097, 11.394, 7.354], [8.414, 3.027, 11.332], [11.904, 4.476, 1.585], [0.981, 0.976, 7.293], [3.034, 3.917, 8.176], [0.761, 4.107, 6.156], [9.914, 11.751, 0.553], [2.186, 5.936, 3.858], [7.839, 9.213, 6.861], [0.329, 9.714, 5.83], [7.105, 1.694, 3.722], [11.735, 1.381, 1.818], [10.547, 11.325, 4.631], [5.16, 5.915, 5.871], [9.631, 10.183, 10.257], [5.457, 3.354, 0.193], [5.877, 11.309, 4.409], [7.428, 0.314, 10.86], [1.026, 8.359, 3.357], [11.197, 5.762, 3.731], [10.267, 8.476, 4.495], [4.585, 1.158, 2.611], [5.487, 4.872, 2.849], [0.97, 1.567, 4.674], [0.71, 6.963, 1.097], [2.874, 10.908, 10.048], [5.636, 10.794, 7.157], [9.913, 1.782, 3.699], [3.607, 8.063, 1.803], [2.828, 10.77, 7.197], [6.509, 7.647, 2.35], [6.741, 6.872, 11.717], [2.084, 2.64, 0.378], [11.68, 5.264, 9.936], [11.373, 2.966, 11.487], [6.675, 7.19, 8.512], [3.768, 3.43, 4.678], [1.174, 8.23, 7.973], [4.497, 8.248, 7.382], [9.905, 2.896, 8.684], [9.056, 6.971, 2.417], [6.945, 1.213, 1.09]], "Ta": [[8.467, 2.834, 4.383], [2.188, 6.948, 2.265], [6.185, 0.259, 2.859], [5.257, 4.502, 4.663], [6.268, 8.942, 7.848], [1.938, 11.809, 8.603], [6.801, 2.199, 11.489], [11.778, 9.531, 4.005]], "Zr": [[10.766, 6.396, 1.427], [7.9, 11.392, 0.552], [10.459, 12.018, 2.637], [10.082, 4.202, 10.251], [10.48, 9.672, 12.04]]}}, "structure_relaxed_by_dft": {"cubic_cell_side_angstrom": 11.938, "positions_angstrom": {"Bi": [[11.136, 1.045, 5.855], [5.721, 11.766, 9.127], [8.155, 11.21, 6.148], [8.286, 8.921, 2.909], [11.218, 9.132, 7.629], [10.166, 3.037, 1.338], [2.084, 0.358, 3.033], [1.086, 4.579, 11.647], [0.724, 0.953, 11.754], [3.889, 3.397, 1.65], [3.483, 2.489, 9.711], [4.387, 5.977, 7.746], [9.635, 6.247, 5.121], [5.629, 8.537, 0.649], [8.066, 3.23, 7.5], [0.694, 5.733, 7.723], [2.331, 9.818, 11.712], [0.828, 4.307, 3.92], [8.143, 7.144, 9.949], [4.198, 11.754, 5.75], [2.482, 8.515, 6.224], [9.542, 0.091, 9.31], [2.253, 2.566, 6.415], [7.355, 5.636, 1.499]], "O": [[6.597, 3.565, 5.349], [2.402, 11.65, 0.784], [9.621, 5.099, 0.328], [2.915, 10.818, 4.342], [0.282, 10.154, 11.623], [0.327, 10.98, 2.945], [10.341, 7.643, 11.88], [7.668, 0.061, 8.162], [2.59, 6.26, 6.699], [3.733, 0.97, 8.165], [6.337, 9.58, 9.571], [0.361, 10.665, 8.76], [11.008, 6.683, 6.655], [8.198, 11.565, 2.576], [8.424, 1.597, 6.06], [2.879, 5.313, 1.181], [1.64, 1.316, 9.68], [8.502, 4.214, 3.12], [10.311, 9.647, 2.233], [8.099, 9.323, 0.646], [8.467, 5.154, 9.336], [5.946, 10.648, 1.529], [9.223, 4.004, 5.818], [5.954, 2.203, 9.61], [10.071, 11.313, 7.277], [8.38, 3.034, 11.373], [11.854, 4.472, 1.552], [0.976, 0.865, 7.175], [2.835, 3.922, 8.3], [0.696, 4.088, 6.103], [9.797, 11.68, 0.514], [2.293, 5.929, 3.777], [7.816, 9.069, 6.929], [0.333, 9.558, 5.756], [6.986, 1.749, 3.582], [11.666, 1.382, 1.824], [10.392, 11.222, 4.602], [5.179, 5.973, 5.768], [9.526, 10.023, 10.1], [5.372, 3.432, 0.097], [5.912, 11.158, 4.446], [7.493, 0.404, 10.725], [0.926, 8.216, 3.209], [11.124, 5.708, 3.7], [10.069, 8.417, 4.469], [4.417, 1.063, 2.822], [5.444, 4.794, 2.8], [1.001, 1.687, 4.647], [0.797, 6.856, 0.922], [2.96, 10.828, 9.96], [5.574, 10.663, 7.134], [9.808, 1.801, 3.653], [3.576, 8.103, 1.716], [2.816, 10.596, 7.112], [6.43, 7.535, 2.273], [6.792, 6.787, 11.529], [2.131, 2.642, 0.272], [11.51, 5.252, 9.911], [11.299, 2.923, 11.377], [6.559, 7.057, 8.458], [3.638, 3.501, 4.684], [1.17, 8.079, 7.898], [4.406, 8.152, 7.431], [9.767, 2.706, 8.661], [8.982, 6.919, 2.395], [6.605, 1.157, 0.997]], "Ta": [[8.339, 2.819, 4.364], [2.227, 6.927, 2.181], [6.061, 0.227, 2.867], [5.177, 4.503, 4.624], [6.203, 8.863, 7.86], [1.933, 11.63, 8.51], [6.731, 2.244, 11.346], [11.619, 9.419, 3.955]], "Zr": [[10.723, 6.374, 1.433], [7.774, 11.328, 0.544], [10.347, 11.915, 2.601], [9.959, 4.088, 10.167], [10.352, 9.595, 11.883]]}}, "run_times": ["melt and quench on the learned potential PET-MAD-S 1.6 (with VASP's single points, to correct its pressure), 6 runs (97 to 103 atoms): 7,046 to 11,569 s each on 4 vCPUs (AMD EPYC).", "r²SCAN+rVV10 relaxation in VASP, 6 runs (97 to 103 atoms): 821 to 4,029 s each on 16 vCPUs (AMD EPYC).", "r²SCAN response to a field in VASP, 3 runs (103 atoms): 2,188 to 5,756 s each on 16 vCPUs (AMD EPYC).", "r²SCAN response to a field in VASP (again, by damped steps, as the Born charges had missed their sum rule), with no result: 6,790 s on 16 vCPUs (AMD EPYC).", "r²SCAN+rVV10 elastic constants in VASP, 6 runs (97 to 103 atoms): 980 to 1,805 s each on 16 vCPUs (AMD EPYC).", "HSE06 levels in VASP, 4 runs (97 to 103 atoms): 373 to 424 s each on 16 vCPUs (AMD EPYC).", "r²SCAN optical spectrum in VASP, 4 runs (97 to 103 atoms): 936 to 1,445 s each on 16 vCPUs (AMD EPYC).", "r²SCAN response to a field in VASP, with no result: 8,979 s on 16 vCPUs (AMD EPYC).", "r²SCAN response to a field in VASP (again, by damped steps, as the Born charges had missed their sum rule), 2 runs (103 atoms): 4,037 to 4,209 s each on 16 vCPUs (AMD EPYC).", "r²SCAN+rVV10 force constants in VASP (103 atoms): 745 s on 16 vCPUs (AMD EPYC)."]}